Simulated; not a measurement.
{"film": "Mo5Si3", "face": "Mo₅Si₃(110)", "precursor": "MoCl5", "co_reactants": ["Si3H8"], "about": "A calculated cycle of thermal atomic layer deposition (ALD), in growth on one face of the film itself, so it says nothing of nucleation on another material. Its values are calculated, and use a measurement only where they say so. The precursor and the process may never have been tried, and volatility wasn't calculated. * marks an adsorbed species, (g) a gas and (s) a solid. Formulas show which atoms are joined, and no multiple bonds.", "caveat": "In rev-vdW-DF2's tests of this slab with Cl, CO and an adatom, a finer k-mesh than the energies' moved an energy of adsorption by up to 0.01 eV (0.7%), a wider cell (where the site was the same) by 0.010 eV (0.5%), and more held layers by 0.11 eV (5.8%), where the percentages are of those energies' mean size.", "series": ["Thermal ALD on Mo₅Si₃(110) with Si3H8, in which the metal's precursor changes", "Thermal ALD on Mo₅Si₃(110) from MoCl5, in which the co-reactant changes", "Thermal ALD from MoCl5 and Si3H8, in which the film or its face changes"], "conditions": "MoCl5 at 10 Pa for 2 s, then Si3H8 at 100 Pa for 10 s, each followed by 5 s in vacuum.", "method": {"slab": "The slab was cut from the crystal at rev-vdW-DF2's lattice (a = 9.661, c = 4.905 Å), and is 6.8 Å thick, with its lowest 39% of atoms held and Si outermost. In rev-vdW-DF2 it had the lowest surface energy of 18 endings of 3 low-index faces that aren't polar, each in its smallest cell, at chemical potentials midway between those of the film's equilibria with its two neighbouring solids.", "dft": "Plane-wave PAW DFT in our DFT code. Each adsorbed fragment and each step was calculated alone on a slab about 11 to 14 Å wide. Learned potentials proposed poses and paths, and rev-vdW-DF2 gave the structures and the adsorbates' harmonic vibrations. r²SCAN+rVV10, optB88-vdW and RPBE are single points on those. optB88-vdW is close kin to rev-vdW-DF2, so their agreement shows little. RPBE has no dispersion, and can leave a molecule unbound on those structures, which acts as a false barrier to its landing, so its kinetics means little for bulky precursors.", "network": "The steps were listed by rule: the loss of each ligand, the scissions of small fragments, chosen transfers of H and of ligands, and the ways to volatile products. A step outside that list may be faster. A metal complex or silane that any of our cycles doses is taken only in the pose in which it lands, even where a step makes it on the face. Some have a form that is lower by 0.2 to about 2 eV, so such a step can be far too slow.", "rates": "Harmonic transition-state theory, on the adsorbates' own modes less a saddle's lowest, with those under 50 cm⁻¹ raised to that, and ideal gases with their full entropy. There's no tunnelling, and equivalent paths count once. Diffusion and a molecule's landing in its adsorbed state are assumed to have no barrier. An atom joins or leaves a solid, with no barrier, as a bare adatom. On a flat face a lone one usually lies well above the solid, so the last ligand may leave more easily at a real step or island. A metal atom can also do so with one of the face's O, as at a kink, and in a further run with one halogen. Either can give etching, which may or may not be real. Where DFT's layers of a compound film's own elements, or of Al or Zn, gather into islands, atoms also pass straight between those and the solids, which can speed etching as well as growth, though a step's values are a lone adatom's. Other atoms first have to leave theirs.", "simulation": "Our own mean-field rate equations, with 15 sites a nm² and nothing fitted to measurements, ran from the clean face for up to 100 cycles. Residues can go on building up for thousands, so even a growth that isn't marked as still changing may later fall, or stop. By-products never return, one with a metal, Si or B but no C or H leaves no faster than its vapour pressure in that functional allows (where it isn't also a reactant, and the calculated solids and 100 Pa of O2 can make it up; RPBE's is often many powers of ten above the others', and can give false etching), and the face keeps its structure. In a cycle, residues stay on top and block the face, and a solid that their chemical potentials favour is only noted. The precursor was also run by itself, on the steps that all its cycles on this face share, and once more with its metal's carbides, nitrides, oxides and phosphides free to grow and one atomic layer of the film within reach. Any carbon of its own can also become graphite, with no barrier, in a third such run, and in no other. In those three its own O, and its N except on a nitride, are crowded as its other fragments are. No other solid has a surface of its own, so the model can miss the growth of an oxide that ends a real window. The cycles ended sooner only where they repeated exactly, or were very slow to integrate. Any others are marked as still changing if their deposit varied by over 5% plus 0.005 atoms a nm² in the last 30, unless they swing. A swing's mean can depend on the time steps. The metal and each calculated compound of the film's two elements can grow, with no barrier to nucleation or to mixing, though a bare metal atom reaches a compound only through its pure solid, and one atomic layer of the earlier film can react in each cycle, or in the whole of a reactant's run by itself. Many windows rest on that depth. Si or B that nothing takes up stays adsorbed, so its dose limits itself by assumption. Bare foreign adatoms that are under 1e-20 a site name no solid, unless the face also holds islands of them, or bare carbon chains.", "crowding": "A fragment's binding weakens as in DFT's layers of it, or of one with the same two or more atoms other than H, and steeply beyond the densest, which a small cell can make too sharp for a large ligand. Any other, and NH3, is raised by the layer's spreading pressure times its van der Waals footprint, and if it's volatile by at most its binding. Any attraction in DFT's layers is left out, unless single atoms gather into islands. A gas with a calculated vapour pressure counts as volatile above 1e-4 Pa, a sharp switch that can itself start or stop the growth. Only this cycle's own layers lend their curves, so another cycle on this face may crowd the same fragment differently. A molecule that may lie on top of the layer takes almost no room, so one that evaporates slowly can pile up past a layer. A metal complex's saddle is raised as its reactants are, and any other by the mean of its two sides. There are no hydrogen bonds between unlike species, so NH3 and H2O are hindered too much. In 5678 of our rev-vdW-DF2 calculations of a fragment or a saddle in a layer of another, made after this rule was chosen, the mean rise was 0.52 eV, and 0.80 eV by this rule, whose mean error was 0.50 eV (77% of the rises' mean size). 40% of those layers were of O, CO, Cl or F, and 75% on pure metals. A full layer can jam, since a step's products need their whole size in it, which can give a false lack of growth. Growth can be very sensitive to those sizes: making one residue 7% smaller cut one cycle's a hundredfold, and giving fragments that differ only in H their own sizes, in place of one, moved some onsets by over 200 K, in several functionals alike. The model also assumes that H crowds only H, that bare metal atoms crowd only each other, that a co-reactant's own O, N, halogen, Si, B, Al or Zn species crowd only each other (but for O beside a halide or oxide precursor), and that all the rest crowd each other. In DFT's layers those groups do crowd each other. The assumption stands in for a real layer's defects and for reactions on top of it, so the groups' amounts can add up to more than a real face holds. One further run has a single group."}, "checks_against_measurements": ["This model missed our pass mark against published processes (70% of each outcome right, and temperatures within 50 K, better than guessing their median and 75% in order). So did an earlier version, whose cases guided its changes. It ran at its own doses, on flat faces, and is fitted to no case, but wasn't built blind to any. Growth counted, self-limited or not, at any temperature that the paper tried, unless one foreign solid stayed favoured. The figures are rev-vdW-DF2's. Its new cases are too few for a pass. Of 6 processes that grew the metal, it grew it in 3, but all of those are just old cases with one more dose. In 6 that grew an oxide or a nitride, it grew no metal, but nothing else either. For 7 precursors, its temperatures of decomposition were a mean 219 K from the published ones (42% of the absolute temperature; +162 K with its sign), or 120 K (23%; +40 K) if their carbon can become graphite, against 85 K for guessing their median. Many of the published ones are only upper bounds, and one is disputed. On the old cases, which are no test of the changes, it grew the metal in 19 of the 24 that did (RPBE in 4, and rev-vdW-DF2 in 2 if every adsorbate crowds every other), and wrongly in 3 of the 11 that didn't. It was off by 78 K (16%; +58 K) in 18 lowest reported temperatures of growth, against 47 K for guessing, and by 267 K (50%; +255 K) in 8 of decomposition, or 126 K (24%; +37 K) with graphite, against 86 K. Temperatures outside 50 to 650 °C count as those ends, and without graphite 9 of the 15 precursors didn't decompose below 650 °C. Most of the processes that grew the metal burn the ligands of Ru, Rh or Ir, and none confirms the model's growth from a chloride, or of a silicide or an aluminide.", "The model also missed our pass mark on published processes for Co, Cu, Ni, Pt, W and four nitrides, with no silicide or aluminide among them. They were listed beforehand, but the model was then changed after runs on closely related cycles, and a few weren't calculated. In rev-vdW-DF2 it grew the metal in 13 of 15 that did (7 if every adsorbate crowds every other, and 4 in RPBE), though two of those were only a Cu precursor's own decomposition. The count stayed at 13 until more of nitrogen's steps were added, which made it 14, but that came after these results had been seen, so the gain is no test. It grew the metal in just 2 of 12 more that had been set aside as poorer tests. It grew a conducting nitride in 2 of 10 that did, and only from 450 °C. Of 28 that gave an oxide, another nitride or nothing, it wrongly grew the conductor in 11 (4 with that crowding), and nothing in 14. With O₂ or O₃ as the only co-reactant, all 12 processes of Co, Cu, Ni and W really gave oxides, but it gave the metal in 7. It was off by a mean 122 K (23% of the absolute temperature; +89 K with its sign) in 11 lowest reported temperatures of growth, most of all on the nitrides, against 79 K for guessing their median. In 11 temperatures of decomposition, many only bounds and none on Cu or Ni, it was off by 264 K (51%; +264 K), or 135 K (26%; +84 K) with graphite, against 66 K. Those figures count as 650 °C the 2 that didn't grow below that, and the 7 that didn't decompose (1 with graphite).", "Against the tabulated enthalpies of 26 whole reactions of 12 precursors (halides, carbonyls and RuO₄), for each molecule of precursor, the mean absolute error was 1.57 eV (47% of the mean size) in rev-vdW-DF2, 1.59 (47%) in r²SCAN+rVV10, 1.94 (57%) in optB88-vdW and 1.76 (52%) in RPBE. Every one was too far uphill in every method, so the methods' spread doesn't show this error. VASP repeated three of them in all but RPBE, and was a further 0.05 to 0.36 eV uphill (2% to 13% of the error). In rev-vdW-DF2, 93 differences between them of over 0.3 eV (5.1 on average) were 15% off, and 95% had the right sign. So rev-vdW-DF2 missed our pass mark (0.5 eV and 15%). For 3 that burn two precursors' ligands, the mean absolute error was 5.53 eV (8.9% of the mean size) in rev-vdW-DF2, 4.46 (7.1%) in r²SCAN+rVV10, 5.67 (9.1%) in optB88-vdW and 4.88 (7.8%) in RPBE. So rev-vdW-DF2 missed our pass mark (the same).", "Against 15 barriers of small molecules on Ru, Rh, Ir and NiAl, derived from measurements (three are those of functionals that match molecular beams, one of them RPBE), the mean absolute error was 0.41 eV (46% of the mean size) in rev-vdW-DF2, 0.50 (55%) in r²SCAN+rVV10, 0.35 (39%) in optB88-vdW and 0.16 (18%) in RPBE. On average rev-vdW-DF2 put the 7 from the gas 0.56 eV (77%) too low, the 5 splittings on the surface 0.29 eV (31%) too low and the 3 recombinations 0.28 eV (22%) too high. In rev-vdW-DF2, 29 differences between them of over 0.2 eV (0.87 on average) were 58% off, and 86% had the right sign. So rev-vdW-DF2 missed our pass mark (0.2 eV and 25%, with differences under 50% off and 85% right in sign). RPBE met it. Trends between faces are barely tested. No measured case had a halogen, a precursor or a large ligand, or was on Mo or a silicide.", "Against 9 binding energies of H, O and small molecules on Ru, Rh and Ir, derived from measurements, the mean absolute error was 0.33 eV (29% of the mean size) in rev-vdW-DF2, 0.49 (43%) in r²SCAN+rVV10, 0.33 (29%) in optB88-vdW and 0.29 (25%) in RPBE. In rev-vdW-DF2, all of them were too strong. RPBE's error is mostly that of NH₃ and two alkanes, which it binds too weakly or not at all. In rev-vdW-DF2, 7 differences between them of over 0.2 eV (0.61 on average) were 25% off, and 100% had the right sign. So rev-vdW-DF2 missed our pass mark (0.2 eV and 25%, with differences under 50% off and 85% right in sign). Trends between faces are barely tested. No measured case had a halogen, a precursor or a large ligand, or was on Mo or a compound."], "this_network": {"fragments": 33, "steps": {"with a saddle": 37, "with no saddle on their lowest proposed path": 1, "with an estimated top": 6, "dropped, since a fragment of theirs falls apart by itself": 1}, "layers": 7}, "how_steps_are_given": "Each functional's list is the reaction energy and the barrier (electronic, in eV), and log10 of the rate constant per second at 200, 300 and 400 °C. All are for the bare face, and count from reactants that lie apart, so crowding changes them. A rate is the constant times each reactant's coverage, and a landing's is for one site at its dose's pressure. The bonds and the prefactor are rev-vdW-DF2's, and the prefactor goes with the electronic barrier at 300 °C. The lists of fastest steps rank only scissions, chosen transfers and desorption, and not additions or most other reverse steps, which may be faster.", "cycle": {"simulation": "rev-vdW-DF2's at 575 °C", "outcome": "self-limited growth, off the film's composition; a dose converts or removes nearly all of the main solid within reach, so the amounts may depend on that assumed depth", "its last cycle's balance for each Mo atom, to two figures, without traces but with side reactions, which an endless supply of gas can make huge": "64000 MoCl5(g) + 30 Si3H8(g) → MoSi2(s) + 64000 MoCl4(g) + 0.14 MoCl3(g) + 16 SiCl4(g) + 71 SiCl2(g) + 32000 Cl2(g) + 120 H2(g) + 0.21 HCl(g) + 27 Cl(g)", "doubt": "For its gases to leave at 575 °C, the model's crowding has to weaken their binding: Cl2's by at least 2.1 eV and Cl's by at least 1.3 eV. On a real face they may stay, or react in another way.", "route": "One closed route along that cycle's net flows, for one unit of MoSi2. Others run beside it, so its net reaction needn't be the balance.", "net": {"reaction": "MoCl5(g) + 3/2 Si3H8(g) → MoSi2(s) + 5/2 SiCl2(g) + 6 H2(g)", "electronic energy, and free energy at 200, 300 and 400 °C with each gas at 1 bar, in eV": {"rev-vdW-DF2": [-1.88, -5.42, -6.07, -6.74], "r²SCAN+rVV10": [-1.13, -4.67, -5.33, -5.99], "optB88-vdW": [-1.27, -4.81, -5.47, -6.13], "RPBE": [-1.42, -4.96, -5.61, -6.28]}, "agreement": "The functionals agree on the sign at 300 °C, where they differ by up to 0.74 eV, or 13% of its mean size.", "by_other_methods": {"about": "Enthalpy at 298 K, partly from measurement. The gases and the solid's free atoms are in each method, in Gaussians, with rev-vdW-DF2's vibrations. The atoms condense by their elements' measured enthalpies of sublimation (CRC Handbook, 2000), and a compound forms from its elements in rev-vdW-DF2. It has no spin–orbit coupling, whose lowering of a heavy atom would put deposition further downhill. No rate or simulation uses it. Against the tabulated enthalpies of 12 reductions of gaseous halides and oxides by H₂, the mean absolute error was 0.46 eV (20% of the mean size) in ωB97M-V, 0.55 (23%) in ωB97M(2) and 0.35 (15%) in CCSD(T). So ωB97M-V missed our pass mark (0.5 eV and 15%). On the 26 reactions by which the slabs' methods were checked, the mean absolute error was 0.72 eV (21% of the mean size) in ωB97M-V, 0.85 (25%) in ωB97M(2) and 0.32 (9.4%) in CCSD(T). On the 3 that burn ligands, the mean absolute error was 1.68 eV (2.7% of the mean size) in ωB97M-V, 1.68 (2.7%) in ωB97M(2) and 0.32 (2.1%) in CCSD(T) (on the 1 that gave a value). No scored case had Rh or Ir.", "enthalpy_at_25_°C_eV": {"CCSD(T)": -3.44, "ωB97M-V": -3.68, "ωB97M(2)": -3.04}}}, "doses": [{"dose": "MoCl5", "sum": "MoCl5(g) + Si* → MoCl3* + SiCl2(g)", "steps": [{"step": "MoCl5(g) → MoCl5*", "rev-vdW-DF2": [-3.91, 0.0, 3.7, 3.6, 3.6], "r²SCAN+rVV10": [-4.12, 0.0, 3.7, 3.6, 3.6], "optB88-vdW": [-3.77, 0.0, 3.7, 3.6, 3.6], "RPBE": [-1.95, 0.0, 3.7, 3.6, 3.6]}, {"step": "MoCl5* → MoCl4* + Cl*, with no saddle by assumption", "note": "Many starts of MoCl5* fell apart as they relaxed on the learned potential PET-MAD, so the simulation lets it split and rejoin with no saddle, beside any path that has one. DFT didn't test that.", "reaction_energy_eV": {"rev-vdW-DF2": -1.13, "r²SCAN+rVV10": -1.15, "optB88-vdW": -1.16, "RPBE": -1.17}}, {"step": "MoCl4* → MoCl3* + Cl*, with no saddle by assumption", "note": "Many starts of MoCl4* fell apart as they relaxed on the learned potential PET-MAD, so the simulation lets it split and rejoin with no saddle, beside any path that has one. DFT didn't test that.", "reaction_energy_eV": {"rev-vdW-DF2": -1.36, "r²SCAN+rVV10": -1.41, "optB88-vdW": -1.38, "RPBE": -1.33}}, {"step": "Cl* + Si* → SiCl*", "rev-vdW-DF2": [0.14, 1.08, 1.7, 3.7, 5.1], "r²SCAN+rVV10": [0.13, 1.22, 0.1, 2.4, 4.0], "optB88-vdW": [0.09, 1.03, 2.2, 4.1, 5.4], "RPBE": [-0.01, 0.91, 3.4, 5.1, 6.3], "bonds_at_the_saddle": "Si–Cl 2.17 Å", "log10_prefactor": 13.1}, {"step": "SiCl* + Cl* → SiCl2*", "rev-vdW-DF2": [0.33, 1.11, 1.0, 3.1, 4.5], "r²SCAN+rVV10": [0.36, 1.24, -0.3, 1.9, 3.6], "optB88-vdW": [0.3, 1.1, 1.1, 3.2, 4.6], "RPBE": [0.22, 1.1, 1.1, 3.1, 4.6], "bonds_at_the_saddle": "Si–Cl 3.04 Å", "log10_prefactor": 12.8}, {"step": "SiCl2* → SiCl2(g)", "rev-vdW-DF2": [2.56, 2.56, -9.5, -5.0, -1.8], "r²SCAN+rVV10": [2.89, 2.89, -12.9, -7.8, -4.2], "optB88-vdW": [2.55, 2.55, -9.4, -4.9, -1.7], "RPBE": [1.82, 1.82, -1.6, 1.6, 3.8], "log10_prefactor": 17.6}]}, {"dose": "Si3H8", "sum": "MoCl3* + 3/2 Si3H8(g) → MoSi2(s) + 3/2 SiCl2(g) + 6 H2(g) + Si*", "steps": [{"step": "Si3H8(g) → SiH2SiH2SiH2* + 2 H*", "times": "3/2", "note": "No minimum was found for Si3H8*, whose pieces stand for it.", "rev-vdW-DF2": [-3.7, 0.0, 4.9, 4.9, 4.8], "r²SCAN+rVV10": [-3.93, 0.0, 4.9, 4.9, 4.8], "optB88-vdW": [-3.52, 0.0, 4.9, 4.9, 4.8], "RPBE": [-2.33, 0.0, 4.9, 4.9, 4.8]}, {"step": "SiH2SiH2SiH2* → SiH2SiH2* + SiH2*", "times": "3/2", "rev-vdW-DF2": [0.22, 0.85, 3.9, 5.5, 6.5], "r²SCAN+rVV10": [0.21, 0.76, 4.9, 6.2, 7.2], "optB88-vdW": [0.24, 1.05, 1.7, 3.7, 5.0], "RPBE": [0.21, 0.92, 3.2, 4.9, 6.0], "bonds_at_the_saddle": "Si–Si 2.85 Å", "log10_prefactor": 12.9}, {"step": "MoCl3* → MoCl2* + Cl*", "rev-vdW-DF2": [-0.23, 0.62, 5.7, 6.8, 7.6], "r²SCAN+rVV10": [-0.28, 0.63, 5.5, 6.7, 7.5], "optB88-vdW": [-0.21, 0.65, 5.3, 6.5, 7.4], "RPBE": [-0.06, 0.66, 5.2, 6.4, 7.3], "bonds_at_the_saddle": "Mo–Cl 3.94 Å", "log10_prefactor": 12.3}, {"step": "MoCl2* → MoCl* + Cl*", "rev-vdW-DF2": [0.26, 1.24, 0.5, 2.8, 4.4], "r²SCAN+rVV10": [0.31, 1.38, -1.1, 1.5, 3.3], "optB88-vdW": [0.2, 1.19, 1.0, 3.2, 4.7], "RPBE": [-0.13, 0.89, 4.2, 5.9, 7.0], "bonds_at_the_saddle": "Mo–Cl 3.25 Å", "log10_prefactor": 13.7}, {"step": "SiH2SiH2* → 2 SiH2*", "times": "3/2", "rev-vdW-DF2": [-0.08, 0.25, 10.2, 10.6, 10.9], "r²SCAN+rVV10": [-0.02, 0.22, 10.5, 10.8, 11.1], "optB88-vdW": [-0.13, 0.37, 8.9, 9.5, 9.9], "RPBE": [-0.04, 0.36, 9.0, 9.6, 10.0], "bonds_at_the_saddle": "Si–Si 2.94 Å", "log10_prefactor": 12.8}, {"step": "MoCl* → Mo* + Cl*", "rev-vdW-DF2": [0.59, 1.43, -3.2, -0.5, 1.4], "r²SCAN+rVV10": [0.63, 1.49, -3.7, -1.0, 1.0], "optB88-vdW": [0.61, 1.47, -3.5, -0.8, 1.1], "RPBE": [0.8, 1.59, -4.8, -1.8, 0.2], "bonds_at_the_saddle": "Mo–Cl 3.58 Å", "log10_prefactor": 12.1}, {"step": "SiH2* → SiH* + H*", "times": "9/2", "rev-vdW-DF2": [-0.3, 0.32, 9.5, 10.0, 10.4], "r²SCAN+rVV10": [-0.38, 0.19, 10.9, 11.2, 11.4], "optB88-vdW": [-0.24, 0.39, 8.8, 9.4, 9.9], "RPBE": [-0.25, 0.24, 10.3, 10.7, 10.9], "bonds_at_the_saddle": "Si–H 1.88 Å", "log10_prefactor": 12.8}, {"step": "SiH* → Si* + H*", "times": "9/2", "rev-vdW-DF2": [0.0, 0.35, 9.8, 10.4, 10.8], "r²SCAN+rVV10": [0.0, 0.4, 9.2, 9.9, 10.4], "optB88-vdW": [0.08, 0.36, 9.7, 10.3, 10.7], "RPBE": [-0.04, 0.26, 10.7, 11.2, 11.5], "bonds_at_the_saddle": "Si–H 2.01 Å", "log10_prefactor": 13.5}, {"step": "Cl* + Si* → SiCl*", "times": "3/2", "values": "as above"}, {"step": "SiCl* + Cl* → SiCl2*", "times": "3/2", "values": "as above"}, {"step": "SiCl2* → SiCl2(g)", "times": "3/2", "values": "as above"}, {"step": "2 H* → H2*", "times": "6", "note": "Its top is the highest of several saddles.", "rev-vdW-DF2": [1.01, 1.18, 2.1, 4.3, 6.0], "r²SCAN+rVV10": [1.17, 1.29, 0.9, 3.4, 5.2], "optB88-vdW": [0.96, 1.14, 2.5, 4.7, 6.3], "RPBE": [0.86, 1.11, 2.8, 5.0, 6.5], "bonds_at_the_saddle": "H–H 0.76 Å", "log10_prefactor": 14.8}, {"step": "H2* → H2(g)", "times": "6", "rev-vdW-DF2": [0.06, 0.06, 11.4, 11.4, 11.3], "r²SCAN+rVV10": [0.05, 0.05, 11.5, 11.4, 11.4], "optB88-vdW": [0.07, 0.07, 11.3, 11.2, 11.2], "RPBE": [-0.01, 0.0, 12.2, 12.0, 11.8], "log10_prefactor": 11.9}, {"step": "Mo* → Mo(s)", "reaction_energy_eV": {"rev-vdW-DF2": -1.62, "r²SCAN+rVV10": -1.6, "optB88-vdW": -1.6, "RPBE": -1.41}}, {"step": "3 Mo(s) + Si* → Mo3Si(s)", "times": "1/3", "reaction_energy_eV": {"rev-vdW-DF2": -1.43, "r²SCAN+rVV10": -1.61, "optB88-vdW": -1.33, "RPBE": -1.43}}, {"step": "1/5 Mo3Si(s) + Si* → 3/5 MoSi2(s)", "times": "5/3", "reaction_energy_eV": {"rev-vdW-DF2": -0.79, "r²SCAN+rVV10": -0.86, "optB88-vdW": -0.73, "RPBE": -0.77}}]}]}, "competing_reactions": {"fastest_steps_of_each_reactant_and_ligand": {"MoCl5*": [{"step": "MoCl5* → MoCl4* + Cl*, with no saddle by assumption", "values": "as above"}, {"step": "MoCl5* → MoCl4* + Cl*", "rev-vdW-DF2": [-1.13, 0.13, 11.6, 11.8, 12.0], "r²SCAN+rVV10": [-1.15, 0.13, 11.5, 11.8, 12.0], "optB88-vdW": [-1.16, 0.12, 11.7, 12.0, 12.1], "RPBE": [-1.17, 0.08, 12.1, 12.2, 12.3], "bonds_at_the_saddle": "Mo–Cl 2.99 Å", "log10_prefactor": 13.0}, {"step": "MoCl5* + Si* → MoCl4* + SiCl*", "note": "In DFT further bonds parted beyond its top.", "rev-vdW-DF2": [-0.99, 1.08, 1.6, 3.6, 5.0], "r²SCAN+rVV10": [-1.02, 1.15, 0.7, 2.9, 4.4], "optB88-vdW": [-1.07, 1.05, 1.8, 3.8, 5.2], "RPBE": [-1.18, 1.04, 1.9, 3.9, 5.2], "bonds_at_the_saddle": "Mo–Cl 4.17 Å, Cl–Si 2.17 Å", "log10_prefactor": 13.0}, {"step": "MoCl5* → MoCl5(g)", "rev-vdW-DF2": [3.91, 3.91, -21.5, -14.5, -9.5], "r²SCAN+rVV10": [4.12, 4.12, -23.8, -16.3, -11.1], "optB88-vdW": [3.77, 3.77, -20.0, -13.2, -8.4], "RPBE": [1.95, 1.95, -0.6, 2.8, 5.2], "log10_prefactor": 19.9}]}, "the_precursor_alone": {"about": "One dose and purge of the precursor on the clean face at 400 °C, in rev-vdW-DF2's simulation.", "gases_given_off_less_taken_up_per_nm2": {"MoCl4(g)": 2600, "MoCl5(g)": -2600, "Cl2(g)": 1300, "SiCl4(g)": 5.6, "Cl(g)": 0.021}, "left_on_each_nm2": {"Cl*": 7.2}, "doubt": "For its gases to leave at 400 °C, the model's crowding has to weaken their binding: Cl2's by at least 2.6 eV. On a real face they may stay, or react in another way.", "one_of_its_routes": "MoCl5(g) → MoCl4(g) + 1/2 Cl2(g)", "steps": [{"step": "MoCl5(g) → MoCl5*", "values": "as above"}, {"step": "MoCl5* → MoCl4* + Cl*, with no saddle by assumption", "values": "as above"}, {"step": "MoCl4* → MoCl4(g)", "rev-vdW-DF2": [3.63, 3.63, -19.1, -12.5, -7.9], "r²SCAN+rVV10": [3.53, 3.53, -18.0, -11.6, -7.2], "optB88-vdW": [3.48, 3.48, -17.5, -11.2, -6.8], "RPBE": [1.77, 1.77, 0.8, 3.9, 6.0], "log10_prefactor": 19.4}, {"step": "2 Cl* → Cl2(g)", "times": "1/2", "note": "No minimum was found for Cl2*, whose pieces stand for it.", "rev-vdW-DF2": [4.95, 4.95, -36.1, -27.0, -20.7], "r²SCAN+rVV10": [5.28, 5.28, -39.6, -30.0, -23.2], "optB88-vdW": [5.01, 5.01, -36.7, -27.6, -21.2], "RPBE": [4.1, 4.1, -27.1, -19.6, -14.4], "log10_prefactor": 16.5}]}, "by_thermodynamics": {"about": "Each reactant's most favourable overall reaction by itself or with the film, whatever its rate, among the calculated solids and this network's gases, by rev-vdW-DF2's free energy at 300 °C.", "MoCl5": {"reaction": "19/16 Mo5Si3(s) + MoCl5(g) → 37/16 Mo3Si(s) + 5/4 SiCl4(g)", "electronic energy, and free energy at 200, 300 and 400 °C with each gas at 1 bar, in eV": {"rev-vdW-DF2": [-2.27, -2.26, -2.26, -2.26], "r²SCAN+rVV10": [-2.4, -2.4, -2.39, -2.39], "optB88-vdW": [-2.25, -2.24, -2.24, -2.23], "RPBE": [-2.17, -2.16, -2.16, -2.16]}, "agreement": "The functionals agree on the sign at 300 °C, where they differ by up to 0.23 eV, or 10% of its mean size."}, "Si3H8": {"reaction": "3/7 Mo5Si3(s) + Si3H8(g) → 15/7 MoSi2(s) + 4 H2(g)", "electronic energy, and free energy at 200, 300 and 400 °C with each gas at 1 bar, in eV": {"rev-vdW-DF2": [-2.48, -3.83, -4.08, -4.33], "r²SCAN+rVV10": [-2.49, -3.85, -4.09, -4.35], "optB88-vdW": [-1.86, -3.22, -3.46, -3.72], "RPBE": [-1.88, -3.23, -3.48, -3.73]}, "agreement": "The functionals agree on the sign at 300 °C, where they differ by up to 0.63 eV, or 17% of its mean size."}}, "decomposition_in_the_gas": {"method": "Single points in Gaussian bases in our DFT code, on PBE0-D3(BJ) structures, for the single steps that a search with the learned potential OrbMol-v2 found likeliest. Saddles have transition-state theory's rates, and bonds that break without one a ceiling, from rejoining at every collision. The rates are for 10 Pa of the vapour in 100 Pa of N2, and are forward ones alone, so less is lost where the products rejoin. Surfaces, chains and routes of several steps aren't counted, and can be far faster. Against 5 measured rates of silanes' and aluminium alkyls' eliminations at high pressure, the rates were off by a mean factor of 18.1 in ωB97M-V, 19.8 in PBE0-D3(BJ) and 86.0 in r²SCAN-D4. As free-energy barriers, in ωB97M-V, 8 differences between them of over 0.2 eV (0.68 on average) were 29% off, and 100% had the right sign. So ωB97M-V missed our pass mark (tenfold, with differences under 50% off and 85% right in sign). No transition metal's rate was checked, nor the slowing at low pressure. These rates aren't in the simulation.", "MoCl5": {"fastest_at_400_°C": "MoCl5 → MoCl4 + Cl", "log10 of a ceiling on the calculated channels' forward rate per second at 200, 300 and 400 °C": {"ωB97M-V": [-2.2, 0.4, 2.0], "PBE0-D3(BJ)": [-3.7, -0.8, 1.1], "r²SCAN-D4": [-5.9, -2.4, -0.1], "ωB97M(2)": [-4.0, -1.0, 0.9], "CCSD(T)": [-3.0, -0.3, 1.5]}}, "Si3H8": {"fastest_at_400_°C": "Si3H8 → SiH3SiH + SiH4", "log10 of a ceiling on the calculated channels' forward rate per second at 200, 300 and 400 °C": {"ωB97M-V": [-6.4, -2.3, 0.6], "PBE0-D3(BJ)": [-8.8, -4.2, -1.2], "r²SCAN-D4": [-8.9, -4.2, -1.1], "ωB97M(2)": [-6.9, -2.7, 0.2], "CCSD(T)": [-7.0, -2.7, 0.2]}}}}, "simulated_growth": {"about": "Simulated every 25 °C. Growth is the metal's atoms a nm² in the last cycle, and counts from 0.15. It's unlimited, as in chemical vapour deposition, if it's over 30 or if a dose of the precursor by itself still deposits over a quarter as much after 200 to 1,900 s of it, on the shared steps, which lack any traps or routes that this cycle's add. That deposit may then still be changing, by tenfold or more. What one reactant deposits otherwise is named at about that share, and etching is a net loss of the metal. Such rates assume an endless supply of gas. Self-limited growth needn't be saturated, since the cycle may clear the residues that stop a reactant by itself. A window is where growth is self-limited, the metal's share of the deposit is within 9 at.% of the film's, the precursor doesn't go on depositing with its residues, and no foreign solid is named. One is named only if it's favoured at the end of every dose (in unlimited growth, of the precursor's), among the elements and the incomplete set of compounds, nearly all binary, that were calculated. The face also has to hold over one atom a nm² of each of its foreign elements, even if only in whole ligands, so a solid may be favoured within a window too. Of several, the one that gains most for each of its atoms is named, though another may be more stable. Where the cycles swing, and no solid passes that test in all of them, one that passes it in over half of them is named. All four functionals put every checked deposition from a halide, a carbonyl or RuO4 too far uphill, by about half of its enthalpy's mean size, so a lack of growth, or etching, may be false even where they agree.", "doubt": "In rev-vdW-DF2 at 200 to 400 °C a dose converts or removes nearly all of the main solid in the one layer within reach, so with a deeper reach it might go on.", "rev-vdW-DF2": {"outcomes": {"50 °C": "no growth of Mo5Si3, with solid MoCl2 favoured", "75 to 175 °C": "no growth of Mo5Si3", "200 to 500 °C": "no growth of Mo5Si3; a dose converts or removes nearly all of the main solid within reach, so the amounts may depend on that assumed depth", "525 °C": "etching; a dose converts or removes nearly all of the main solid within reach, so the amounts may depend on that assumed depth", "550 °C": "no growth of Mo5Si3; a dose converts or removes nearly all of the main solid within reach, so the amounts may depend on that assumed depth", "575 to 625 °C": "self-limited growth, off the film's composition; a dose converts or removes nearly all of the main solid within reach, so the amounts may depend on that assumed depth", "650 °C": "etching; a dose converts or removes nearly all of the main solid within reach, so the amounts may depend on that assumed depth"}, "°C": [100, 150, 200, 250, 300, 350, 400], "Mo in a cycle": [0, 0, 0, 0, 0, 0, 0], "Si in a cycle": [0, 0, 0, 0, 0, 0, 0], "Mo from the precursor alone": [0, 0, 0, 0, 0, 0, 0], "at_400_°C_where_the_cycles_give_no_growth": {"left_on_each_nm2": {"Si*": 18, "Cl*": 3.0}}}, "r²SCAN+rVV10": {"outcomes": {"50 to 200 °C": "no growth of Mo5Si3", "225 to 500 °C": "no growth of Mo5Si3; a dose converts or removes nearly all of the main solid within reach, so the amounts may depend on that assumed depth", "525 to 650 °C": "etching; a dose converts or removes nearly all of the main solid within reach, so the amounts may depend on that assumed depth"}, "°C": [100, 150, 200, 250, 300, 350, 400], "Mo in a cycle": [0, 0, 0, 0, 0, 0, 0], "Si in a cycle": [0, 0, 0, 0, 0, 0, 0], "Mo from the precursor alone": [0, 0, 0, 0, 0, 0, 0], "where_the_layer_swings_from_cycle_to_cycle_so_that_the_last_ones'_mean_is_given": "50 °C", "at_400_°C_where_the_cycles_give_no_growth": {"left_on_each_nm2": {"Si*": 18, "Cl*": 3.0}}}, "optB88-vdW": {"outcomes": {"50 to 100 °C": "no growth of Mo5Si3, with solid MoCl2 favoured", "125 to 150 °C": "no growth of Mo5Si3", "175 °C": "no growth of Mo5Si3, with solid MoCl2 favoured", "200 to 500 °C": "no growth of Mo5Si3; a dose converts or removes nearly all of the main solid within reach, so the amounts may depend on that assumed depth", "525 °C": "etching; a dose converts or removes nearly all of the main solid within reach, so the amounts may depend on that assumed depth", "550 °C": "no growth of Mo5Si3; a dose converts or removes nearly all of the main solid within reach, so the amounts may depend on that assumed depth", "575 to 625 °C": "self-limited growth, off the film's composition; a dose converts or removes nearly all of the main solid within reach, so the amounts may depend on that assumed depth", "650 °C": "etching; a dose converts or removes nearly all of the main solid within reach, so the amounts may depend on that assumed depth"}, "°C": [100, 150, 200, 250, 300, 350, 400], "Mo in a cycle": [0, 0, 0, 0, 0, 0, 0], "Si in a cycle": [0, 0, 0, 0, 0, 0, 0], "Mo from the precursor alone": [0, 0, 0, 0, 0, 0, 0], "at_400_°C_where_the_cycles_give_no_growth": {"left_on_each_nm2": {"Si*": 18, "Cl*": 3.0}}}, "RPBE": {"outcomes": {"50 to 175 °C": "no growth of Mo5Si3", "200 to 400 °C": "no growth of Mo5Si3; a dose converts or removes nearly all of the main solid within reach, so the amounts may depend on that assumed depth", "425 to 650 °C": "etching; a dose converts or removes nearly all of the main solid within reach, so the amounts may depend on that assumed depth"}, "°C": [100, 150, 200, 250, 300, 350, 400], "Mo in a cycle": [0, 0, 0, 0, 0, 0, -0.064], "Si in a cycle": [0, 0, 0, 0, 0, 0, -0.038], "Mo from the precursor alone": [0, 0, 0, 0, 0, 0, -0.065], "at_400_°C_where_the_cycles_give_no_growth": {"left_on_each_nm2": {"Si*": 18, "Cl*": 1.5}}}, "rev-vdW-DF2, if every adsorbate crowds every other": {"50 to 325 °C": "no growth of Mo5Si3, with solid MoCl2 favoured", "350 to 425 °C": "no growth of Mo5Si3", "450 to 525 °C": "no growth of Mo5Si3; a dose converts or removes nearly all of the main solid within reach, so the amounts may depend on that assumed depth", "550 to 650 °C": "etching; a dose converts or removes nearly all of the main solid within reach, so the amounts may depend on that assumed depth"}, "rev-vdW-DF2, if a metal atom can join or leave the film with one halogen, as at a kink": {"50 °C": "no growth of Mo5Si3, with solid MoCl2 favoured", "75 to 175 °C": "no growth of Mo5Si3", "200 to 225 °C": "no growth of Mo5Si3; a dose converts or removes nearly all of the main solid within reach, so the amounts may depend on that assumed depth", "250 to 650 °C": "etching; a dose converts or removes nearly all of the main solid within reach, so the amounts may depend on that assumed depth"}}, "one_simulated_cycle": {"about": "Cycle 6 of rev-vdW-DF2's simulation at 575 °C, on each nm². Only the largest amounts are given.", "doses": [{"dose": "MoCl5", "gases_given_off_less_taken_up": {"MoCl5(g)": -22000, "MoCl4(g)": 22000, "Cl2(g)": 11000, "SiCl2(g)": 22, "Cl(g)": 9.1, "SiCl4(g)": 5.6, "MoCl3(g)": 0.047}, "left_after_its_purge": {"Cl*": 3.4, "MoCl3*": 0.88}, "change_in_solids": {"MoSi2(s)": -5.0, "Mo(s)": 4.4}}, {"dose": "Si3H8", "gases_given_off_less_taken_up": {"H2(g)": 41, "Si3H8(g)": -10, "SiCl2(g)": 2.5, "HCl(g)": 0.071}, "left_after_its_purge": {"Si*": 17, "Cl*": 1.0}, "change_in_solids": {"MoSi2(s)": 5.3, "Mo(s)": -4.4}}]}, "simulated_window_up_to_400_°C": {"rev-vdW-DF2": "none", "r²SCAN+rVV10": "none", "optB88-vdW": "none", "RPBE": "none", "agreement": "No functional has one.", "rev-vdW-DF2, if every adsorbate crowds every other": "none", "rev-vdW-DF2, if a metal atom can join or leave the film with one halogen, as at a kink": "none"}}